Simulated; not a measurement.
{"formula": "Pt2GaSn", "space_group": "P2_1/m", "property": "orbital make-up of the electronic states", "method": {"name": "r²SCAN, with Löwdin's projections of the states", "program": "our DFT code", "known_error": "In our tests on 61 crystals, our DFT code and VASP agreed within 0.05 eV on a centre and 1 point on a share nine times in ten, but another choice of orbitals often changes a share by 10 to 60% of itself, and typically moves a centre by 0.1 eV, or by 0.3 for an early metal's d and 0.7 for a metal's p."}, "notes": ["Our DFT code projects the states on free atoms' orbitals, made orthogonal by Löwdin's method, and our own script averages over energy, so counts and shares are approximate.", "A shell's centre is the mean energy of the middle 80% of its filled states, over all its element's atoms, and its marks are the means around their 10% and 90% points. Its count includes its share of the bonds, so a formally empty shell has one too.", "Energies are from the Fermi level, and states are counted down to −12 eV, or −17 for Ga 4s, Ga 4p, Sn 5s and Sn 5p. A shell may have gaps between its marks, so its centre is a mean and needn't be a level. Weight in a distant band can pull a mark far out, and the centre too.", "Densities of states are of both spins, and are converged to about 5%, except beside narrow peaks and in dips. Those at the Fermi level are averaged over about 0.1 eV, so beside a steep edge they take in its tail.", "The rest of the states lies in shells that aren't named, such as most elements' outer s, or in no orbital, as between the atoms. Most metals' empty p shells aren't projected on, so their neighbours' counts and shares take in part of that weight.", "These states are calculated without spin–orbit coupling, which would split Pt 5d and Sn 5p."], "structure": {"cell": {"a": 4.042, "b": 5.49, "c": 6.61, "beta": 96.42}, "sites": [["Pt", "4f", 0.2052, 0.0014, 0.2214], ["Ga", "2e", 0.6793, 0.25, 0.0928], ["Sn", "2e", 0.2605, 0.25, 0.5855]], "relaxed_in": "r²SCAN", "starting_structure": "a calculated one from the Alexandria database"}, "values": {"filled_shells": {"Pt 5d": {"electrons_per_atom": 9.0, "centre_eV": -3.83, "lower_mark_eV": -6.0, "upper_mark_eV": -2.1}, "Ga 4s": {"electrons_per_atom": 1.3, "centre_eV": -6.89, "lower_mark_eV": -9.5, "upper_mark_eV": -1.7}, "Ga 4p": {"electrons_per_atom": 2.1, "centre_eV": -4.2, "lower_mark_eV": -8.3, "upper_mark_eV": -0.8}, "Sn 5s": {"electrons_per_atom": 1.4, "centre_eV": -7.76, "lower_mark_eV": -10.3, "upper_mark_eV": -2.1}, "Sn 5p": {"electrons_per_atom": 2.4, "centre_eV": -3.99, "lower_mark_eV": -7.6, "upper_mark_eV": -0.7}}, "states_at_the_fermi_level_per_eV_per_atom": 0.31, "mean_states_per_eV_per_atom_in_ranges_from_the_fermi_level": {"−1.5 to 0 eV": 0.31, "−0.3 to 0 eV": 0.31, "0 to 0.3 eV": 0.31, "0 to 1.5 eV": 0.34}, "shares_at_the_fermi_level_percent": {"Pt 5d": 31, "Sn 5p": 28, "Ga 4p": 22, "Sn 5s": 5, "Ga 4s": 5, "the rest": 8}, "states_at_the_fermi_level_per_eV_per_atom_of_its_element": {"Pt 5d": 0.19, "Ga 4s": 0.056, "Ga 4p": 0.27, "Sn 5s": 0.066, "Sn 5p": 0.35}}, "ground_state": {"method": "r²SCAN", "program": "our DFT code", "energy_above_hull_meV_per_atom": 9, "magnetic_order": "none"}, "notes_on_the_results": {"notes": ["Within 1.5 eV of the Fermi level the density of states, per eV and atom and averaged over about 0.1 eV, is highest (0.39) at +1.25 eV. Within 1.5 eV of the Fermi level it is lowest (0.29) at −0.75 eV."]}, "run_times": {"this_property": ["Our DFT code, r²SCAN single point with density of states (8 atoms, 378 k-points, 1,920-point k-mesh for the density of states): 29 s on 16 vCPUs (AMD EPYC)."]}}